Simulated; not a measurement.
{"series": "SiF(CH3)3* → Si(CH3)3* + F*, on the clean faces of conductors", "what_changes": "the face", "about": "These values are gathered from the members' own records, and the series may have further members that aren't given here. A pair of members is compared in the methods that have both. The methods disagree on it if two put it in opposite orders, each by more than any stated margin, and it's otherwise too close to tell if one is within that margin. Signs are counted likewise. A percentage is null where the mean size is within the margin. Agreement between methods doesn't show that they're right.", "quantities": [{"quantity": "the reaction's energy, in eV", "methods_and_checks": ["Plane-wave PAW DFT. rev-vdW-DF2 made the structures and vibrations, from starts that learned potentials proposed, and r²SCAN+rVV10, optB88-vdW and RPBE are single points on those structures. optB88-vdW is close kin to rev-vdW-DF2, so their agreement shows little, and RPBE has no dispersion, so it binds large fragments too weakly. A star marks what is adsorbed. Each fragment is alone in its cell on a clean face, where a film that grows is crowded and rough. Energies are electronic, with no zero-point energy unless they say so. Against 9 binding energies of H, O and small molecules on Ru, Rh and Ir, derived from measurements, the mean absolute error was 0.33 eV (29% of the mean size) in rev-vdW-DF2, 0.49 (43%) in r²SCAN+rVV10, 0.33 (29%) in optB88-vdW and 0.29 (25%) in RPBE. In rev-vdW-DF2, all of them were too strong. RPBE's error is mostly that of NH₃ and two alkanes, which it binds too weakly or not at all. In rev-vdW-DF2, 7 differences between them of over 0.2 eV (0.61 on average) were 25% off, and 100% had the right sign. So rev-vdW-DF2 missed our pass mark (0.2 eV and 25%, with differences under 50% off and 85% right in sign). Trends between faces are barely tested. No measured case had a halogen, a precursor or a large ligand, or was on Mo or a compound."], "members": [{"member": "Ir(111)", "note": "SiF(CH3)3* is taken as it lands from the gas, with no full bond from its Si to the slab. A form with one may be much lower, and may be the one in which it lands on another face.", "rev-vdW-DF2": 0.64, "r²SCAN+rVV10": 0.52, "optB88-vdW": 0.69, "RPBE": 1.05}, {"member": "Mo(110)", "note": "SiF(CH3)3* is taken as it lands from the gas, with no full bond from its Si to the slab. A form with one may be much lower, and may be the one in which it lands on another face.", "rev-vdW-DF2": -0.56, "r²SCAN+rVV10": -0.68, "optB88-vdW": -0.4, "RPBE": 0.05}, {"member": "Pt(111)", "note": "SiF(CH3)3* is taken as it lands from the gas, with no full bond from its Si to the slab. A form with one may be much lower, and may be the one in which it lands on another face.", "rev-vdW-DF2": 1.03, "r²SCAN+rVV10": 0.89, "optB88-vdW": 1.07, "RPBE": 1.38}, {"member": "Ru(0001)", "note": "SiF(CH3)3* is taken as it lands from the gas, with no full bond from its Si to the slab. A form with one may be much lower, and may be the one in which it lands on another face.", "rev-vdW-DF2": 0.26, "r²SCAN+rVV10": 0.09, "optB88-vdW": 0.48, "RPBE": 0.94}, {"member": "W(110)", "note": "SiF(CH3)3* is taken as it lands from the gas, with no full bond from its Si to the slab. A form with one may be much lower, and may be the one in which it lands on another face.", "rev-vdW-DF2": -0.49, "r²SCAN+rVV10": -0.67, "optB88-vdW": -0.29, "RPBE": 0.06}], "agreement": {"margin": 0.05, "all methods but RPBE": {"on_each_member's_sign": {"agree": 5, "disagree": 0}, "on_each_pair's_order": {"agree": 9, "disagree": 0, "too_close_to_tell": 1}}, "all methods": {"on_each_member's_sign": {"agree": 3, "disagree": 1, "too_close_to_tell": 1}, "on_each_pair's_order": {"agree": 9, "disagree": 0, "too_close_to_tell": 1}}, "r²SCAN+rVV10 against rev-vdW-DF2": {"on_each_member's_sign": {"agree": 5, "disagree": 0}, "on_each_pair's_order": {"agree": 9, "disagree": 0, "too_close_to_tell": 1}, "mean_difference": -0.146, "mean_absolute_difference_as_percent_of_the_mean_size": 24.5, "mean_absolute_difference_in_changes_between_members_as_percent_of_their_mean_size": 3.9}, "optB88-vdW against rev-vdW-DF2": {"on_each_member's_sign": {"agree": 5, "disagree": 0}, "on_each_pair's_order": {"agree": 10, "disagree": 0}, "mean_difference": 0.134, "mean_absolute_difference_as_percent_of_the_mean_size": 22.5, "mean_absolute_difference_in_changes_between_members_as_percent_of_their_mean_size": 11.8}, "RPBE against rev-vdW-DF2": {"on_each_member's_sign": {"agree": 3, "disagree": 1, "too_close_to_tell": 1}, "on_each_pair's_order": {"agree": 9, "disagree": 0, "too_close_to_tell": 1}, "mean_difference": 0.52, "mean_absolute_difference_as_percent_of_the_mean_size": 87.2, "mean_absolute_difference_in_changes_between_members_as_percent_of_their_mean_size": 20.0}}}, {"quantity": "the barrier, as the rise from the reactants to the highest of them, the top and the products, in eV", "methods_and_checks": ["Plane-wave PAW DFT. rev-vdW-DF2 made the structures and vibrations, from starts that learned potentials proposed, and r²SCAN+rVV10, optB88-vdW and RPBE are single points on those structures. optB88-vdW is close kin to rev-vdW-DF2, so their agreement shows little, and RPBE has no dispersion, so it binds large fragments too weakly. A star marks what is adsorbed. Each fragment is alone in its cell on a clean face, where a film that grows is crowded and rough. Energies are electronic, with no zero-point energy unless they say so. Against 15 barriers of small molecules on Ru, Rh, Ir and NiAl, derived from measurements (three are those of functionals that match molecular beams, one of them RPBE), the mean absolute error was 0.41 eV (46% of the mean size) in rev-vdW-DF2, 0.50 (55%) in r²SCAN+rVV10, 0.35 (39%) in optB88-vdW and 0.16 (18%) in RPBE. On average rev-vdW-DF2 put the 7 from the gas 0.56 eV (77%) too low, the 5 splittings on the surface 0.29 eV (31%) too low and the 3 recombinations 0.28 eV (22%) too high. In rev-vdW-DF2, 29 differences between them of over 0.2 eV (0.87 on average) were 58% off, and 86% had the right sign. So rev-vdW-DF2 missed our pass mark (0.2 eV and 25%, with differences under 50% off and 85% right in sign). RPBE met it. Trends between faces are barely tested. No measured case had a halogen, a precursor or a large ligand, or was on Mo or a silicide."], "members": [{"member": "Ir(111)", "note": "SiF(CH3)3* is taken as it lands from the gas, with no full bond from its Si to the slab. A form with one may be much lower, and may be the one in which it lands on another face.", "rev-vdW-DF2": 1.17, "r²SCAN+rVV10": 1.08, "optB88-vdW": 1.22, "RPBE": 1.67}, {"member": "Mo(110)", "note": "SiF(CH3)3* is taken as it lands from the gas, with no full bond from its Si to the slab. A form with one may be much lower, and may be the one in which it lands on another face.", "rev-vdW-DF2": 0.63, "r²SCAN+rVV10": 0.58, "optB88-vdW": 0.75, "RPBE": 1.13}, {"member": "Pt(111)", "note": "SiF(CH3)3* is taken as it lands from the gas, with no full bond from its Si to the slab. A form with one may be much lower, and may be the one in which it lands on another face.", "rev-vdW-DF2": 1.38, "r²SCAN+rVV10": 1.3, "optB88-vdW": 1.42, "RPBE": 1.82}, {"member": "Ru(0001)", "note": "On the lowest proposed path DFT couldn't converge this step's saddle, so the barrier is only an estimate, which may be too high or too low. SiF(CH3)3* is taken as it lands from the gas, with no full bond from its Si to the slab. A form with one may be much lower, and may be the one in which it lands on another face. ", "r²SCAN+rVV10": 1.06, "optB88-vdW": 1.25, "RPBE": 1.75}, {"member": "W(110)", "note": "SiF(CH3)3* is taken as it lands from the gas, with no full bond from its Si to the slab. A form with one may be much lower, and may be the one in which it lands on another face.", "rev-vdW-DF2": 0.68, "r²SCAN+rVV10": 0.62, "optB88-vdW": 0.79, "RPBE": 1.08}]}]}